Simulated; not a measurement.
{"formula": "Mg2PdCuGa4", "space_group": "Amm2", "property": "plasma frequency and Fermi velocity", "method": {"name": "r²SCAN", "program": "The DFT code and BoltzTraP2 26.3.1", "known_error": "In our tests on 28 metals, its plasma frequencies missed the measured ones by 13% in the median and were mostly too high, most of all in the magnets Fe and FeSn, at 1.7 and 2.6 times the measured."}, "notes": ["BoltzTraP2 interpolated the bands from 684 irreducible k-points. The sums over the Fermi surface are at 300 K, without spin–orbit coupling. The plasma frequency is Drude's, unscreened. All electrons are taken to have one mean free path λ, which isn't calculated. Correlations that make electrons heavier are left out."], "values": {"plasma_frequency_eV": 5.74, "rms_fermi_velocity_1e5_m_per_s": 9.53, "resistivity_times_mean_free_path_1e-16_ohm_m2": 15.0, "lowest_plasma_frequency_eV": 4.68, "highest_plasma_frequency_eV": 7.0, "resistivity_times_mean_free_path_along_best_axis_1e-16_ohm_m2": 10.6, "resistivity_times_mean_free_path_along_worst_axis_1e-16_ohm_m2": 22.0}, "structure": {"cell": {"a": 6.973, "b": 4.051, "c": 9.286}, "sites": [["Mg", "2a", 0, 0, 0], ["Mg", "2b", 0.5, 0, 0.1461], ["Pd", "2a", 0, 0, 0.2884], ["Cu", "2b", 0.5, 0, 0.8596], ["Ga", "4c", 0.2024, 0, 0.7099], ["Ga", "4c", 0.3094, 0, 0.4373]], "relaxed_in": "r²SCAN", "starting_structure": "a calculated one from the Open Quantum Materials Database"}, "ground_state": {"method": "r²SCAN", "program": "dft", "energy_above_hull_meV_per_atom": 0, "magnetic_order": "none"}, "notes_on_the_results": {"notes": ["The plasma frequency is 7.00 eV along b, 5.28 along c and 4.68 along a, with a root mean square of 5.74. On their own k-mesh, these sums have 0.23 states per eV and atom at the Fermi level.", "The resistivity times λ is 10.6 × 10⁻¹⁶ Ω m² along b, 16.6 along c and 22.0 along a, with a harmonic mean of 15.0."]}, "run_times": {"this_property": ["r²SCAN single point with band energies (8 atoms, 400 k-points, bands at 120 k-points): 37 s on 4 vCPUs (AMD EPYC).", "r²SCAN single point with band energies, 4 runs (8 atoms, 400 k-points): from 17 s (bands at 283 k-points) to 23 s (bands at 684 k-points) on 16 vCPUs (AMD EPYC), summing to 77 s.", "BoltzTraP2, band interpolation and Boltzmann transport, 3 runs (8 atoms): from 9 s (5 bands, 684 irreducible k-points) to 11 s (5 bands, 283 irreducible k-points) on 4 vCPUs (AMD EPYC), summing to 30 s.", "Together these used 25 vCPU-minutes."]}}